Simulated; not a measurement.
{"formula": "CrRhCl6", "space_group": "C2", "property": "refractive index and optical absorption", "method": {"name": "r²SCAN+U+rVV10 by independent particles, moved to HSE06's gap, without excitons, local fields, phonons or spin–orbit coupling", "program": "dft", "known_error": "We have no test on magnets, and in our tests on 54 other crystals with direct gaps over 1.2 eV, it missed the refractive index measured below the gap by 3% on average."}, "notes": ["In a magnet one shift for all transitions is crude, and those within an ion's own shell, which colour many such crystals, are missing. Local fields would lower the index and the absorption most for light polarised perpendicular to its layers. In our tests on four layered semiconductors, that index less the one within the layers was 0.2 to 0.6 too high, so a large birefringence may be half the real one, and a small one many times too small or of the wrong sign.", "The onsets share the error of HSE06's gap. In our tests on 44 magnetic insulators of 3d metals, HSE06 missed the measured gap, mostly an edge of absorption, by 0.7 eV on average, and was usually too wide.", "Coordinates of k are in the reciprocal axes of the conventional cell.", "The remaining notes are on the crystal's structure and ground state.", "In our tests on five chlorides and bromides, the gap in r²SCAN with a U was up to 1.5 eV too narrow.", "r²SCAN+U+rVV10 can choose the wrong magnetic order, or give one to a crystal that really has none."], "caution": "The crystal's structure or ground state is in some doubt; see the notes after the results.", "structure": {"cell": {"a": 5.947, "b": 10.295, "c": 6.054, "beta": 108.37}, "sites": [["Cr", "2a", 0, 0, 0], ["Rh", "2a", 0, 0.3332, 0], ["Cl", "4c", 0.2236, 0.167, 0.2335], ["Cl", "4c", 0.2516, 0.9914, 0.7685], ["Cl", "4c", 0.2503, 0.3414, 0.7686]], "relaxed_in": "r²SCAN+U+rVV10 (U = 1 eV on Cr)", "starting_structure": "a calculated one from the Open Quantum Materials Database"}, "values": {"refractive_index_at_long_wavelengths": 2.12, "electronic_permittivity": 4.51, "refractive_index_at_589_nm": 2.22, "refractive_index_at_589_nm_by_polarisation": {"perpendicular to the ab plane": 2.12, "along a": 2.26, "along b": 2.27}, "birefringence_at_long_wavelengths": 0.117, "birefringence_at_589_nm": 0.144, "abbe_number": 15, "onset_of_direct_absorption_at_1_per_μm_eV": 3.46, "onset_above_band_gap_eV": 0.13, "onset_of_direct_absorption_at_10_per_μm_eV": 3.62, "direct_absorption_at_589_nm_per_μm": 0, "efficiency_of_an_ideal_solar_cell_0.5_μm_thick_by_direct_absorption_percent": 1.4}, "ground_state": {"method": "r²SCAN+U+rVV10", "program": "dft", "energy_above_hull_meV_per_atom": 4, "magnetic_order": "ferromagnetic", "kind_of_order_is_decided_in_this_method": false}, "notes_on_the_results": {"notes": ["Every transition is moved up by 1.29 eV, which makes the least direct gap 3.36 eV, as in HSE06. The band gap in HSE06 is 3.33 eV, and without phonons nothing is absorbed between the two.", "The transition across r²SCAN+U+rVV10's least direct gap, at the zone-boundary point k = (0, 1, 0), is weak: its Kane energy 2|p|²/m is 0.01 eV, as a mean over polarisations. The first transition at that point whose mean Kane energy is 1 eV or more lies 1.49 eV higher.", "The polarisations' onsets lie close together: their spread, from where one reaches 1 per μm to where all do, is 0.03 eV.", "Up to 10 eV, the mean ε₂, smoothed by 0.1 eV, has peaks of 2.9 at 3.8 eV, 6.5 at 5.1 eV, 6.6 at 5.6 eV and 4.4 at 7.1 eV.", "The remaining notes are on the crystal's structure and ground state.", "The magnetic order is undecided, since the lowest states are too close to rank with confidence."]}, "run_times": {"this_property": ["HSE06 single point with band energies (8 atoms, 36 k-points, bands at 8 k-points, spin-polarised): 33 s on 16 vCPUs (Intel Xeon).", "r²SCAN+U+rVV10 single point with independent-particle optics (8 atoms, 240 k-points, 82 bands, k·p interpolation between the k-points, spin-polarised): 55 s on 16 vCPUs (Intel Xeon).", "r²SCAN+U+rVV10 single point with independent-particle optics (8 atoms, 240 k-points, 1 k-point for the optics, 24 empty bands, spin-polarised): 52 s on 16 vCPUs (Intel Xeon).", "Together these used 37 vCPU-minutes."]}}